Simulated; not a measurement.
{"material": "amorphous C₇₃Si₁₉H₈ at 2.901 g/cm³", "family": "covalent amorphous films", "design": {"base": "C", "second": "Si", "second_percent": 19, "third": "H", "third_percent": 8, "fourth": null, "fourth_percent": 0, "packing": 102}, "nominal_atomic_percent": {"C": 73.0, "H": 8.0, "Si": 19.0}, "method": "Learned potentials (NEPs) cooled 6 melts of about 105 atoms (starting temperature 4000 K) at 8.8 to 140 K/ps, at the design's density. Of several coolings of each, the amorphous one of lowest energy was annealed by the learned potential PET-MAD. The amorphous ones were 5 from NEP89. r²SCAN+rVV10 then relaxed each glass's atoms at 0 K. Springs hindered gas molecules from forming while it was hot, and where there is Si they also hinder any O from bonding to C or H. The density is an input. So fast a quench leaves far more dangling bonds than a real film has, and the composition may really crystallise or unmix. VASP then calculated the cells in r²SCAN+rVV10 at one k-point, without spin. A cell counts as relaxed if no force is over 0.15 eV/Å. A learned potential proposes how the ions follow a strain or a field, and directions in which it slides are pinned. That can leave one cell's modulus a fifth too high. The moduli are Voigt's averages, an upper bound. Neighbours are counted within 0.4 Å of the sum of their covalent radii but not across four-membered rings, and their means are over the atoms other than hydrogen. The mean bond length averages each kind of bond's median, and leaves out bonds to hydrogen. The formation energy is from the elements' crystals and molecules, whose runs had their own cutoff and k-meshes, with no correction. The electrons' responses are plain r²SCAN's. The spectrum is of independent electrons on a finer mesh, with the empty bands raised by HSE06's shift. The index is at 633 nm, from ε∞ in a finite field, with that spectrum's dispersion. A defect's absorption can pull a cell's index below √ε∞.", "check_against_measurements": {"summary": "Against measurements on deposited films, at their measured densities, this method's mean error, and its root-mean-square error in a change, were: Young's modulus 15% high and 31% (9 cases, and 4 with no value); index 31% high and 76% (10 cases, and 7 with no value); dielectric constant κ 4% low and 23% (13 cases, and 1 with no value). Over amorphous materials of all sorts, they were 1% high and 2% for 50 bond lengths, and 1% high and 13% for 53 coordination numbers. The index did no better than predicting no change. No formation energy or thermal conductivity was compared.", "properties": {"Young's modulus": {"bar": "missed, with an error in a change of 31%, against a bar of 22% and 143% for predicting no change", "least_change_taken_as_resolved": "37%"}, "dielectric constant κ": {"bar": "missed, with an error in a change of 23%, against a bar of 15% and 40% for predicting no change", "least_change_taken_as_resolved": "27%"}, "mean bond length": {"bar": "missed, with an error in a change of 2.7% among films, against a bar of 2% and 22% for predicting no change", "least_change_taken_as_resolved": "4%"}, "mean coordination number": {"bar": "missed, with an error in a change of 13% (15% among films), against a bar of 10% and 69% for predicting no change", "least_change_taken_as_resolved": "17%"}}, "failed": {"refractive index": "an error in a change of 76%, against a bar of 3.5% and 18% for predicting no change"}}, "caution": "Some of these results are doubtful; see the notes after them.", "density_g_per_cm3": {"mean": 2.901, "standard_error": 0.0, "cells": 5}, "youngs_modulus_gpa": {"mean": 361.572, "standard_error": 8.591, "cells": 5}, "mean_coordination": {"mean": 3.715, "standard_error": 0.035, "cells": 5}, "mean_bond_length_angstrom": {"mean": 1.69, "standard_error": 0.005, "cells": 5}, "formation_energy_ev_per_atom": {"mean": 0.499, "standard_error": 0.008, "cells": 5}, "pressure_gpa": {"mean": 11.808, "standard_error": 2.196, "cells": 5}, "reuss_lower_bound_on_youngs_modulus_gpa": 341.193, "neighbours": {"C": {"C": {"number": 2.807, "median_distance_angstrom": 1.496}, "H": {"number": 0.094, "median_distance_angstrom": 1.094}, "Si": {"number": 0.674, "median_distance_angstrom": 1.899}}, "H": {"C": {"number": 0.857, "median_distance_angstrom": 1.094}, "Si": {"number": 0.143, "median_distance_angstrom": 1.488}}, "Si": {"C": {"number": 2.59, "median_distance_angstrom": 1.899}, "H": {"number": 0.06, "median_distance_angstrom": 1.488}, "Si": {"number": 1.6, "median_distance_angstrom": 2.329}}}, "notes_on_the_results": {"remarks": ["1 of the 6 melts ended with crystallites or stacked layers, and is left out.", "Cell 1 gave no response to a field. Its ε∞ was very uneven or far too large, as a level in the gap can make it, and is left out.", "Cell 2 gave no ions' response. The learned potential, which proposes the ions' moves, kept sliding into other minima.", "Cell 3 gave no response to a field. Its ε∞ was very uneven or far too large, as a level in the gap can make it, and is left out.", "Cell 4 gave no response to a field. Its gap in r²SCAN is under 0.25 eV, which is too narrow for a finite field.", "HSE06's highest filled and lowest empty levels at Γ, which may be a defect's, lie 0.75, 0.77, 0.40, 0.26 eV apart in the cells. It puts the six levels on each side of the gap 0.52 eV further apart, on average, than r²SCAN does."]}, "run_times": ["melt and quenches on learned NEPs in LAMMPS, and an anneal on PET-MAD-S 1.6, 6 runs (104 to 109 atoms): 6,170 to 9,405 s each on 4 vCPUs (AMD EPYC).", "r²SCAN+rVV10 relaxation in VASP, 5 runs (104 to 109 atoms): 436 to 913 s each on 16 vCPUs (AMD EPYC).", "r²SCAN response to a field in VASP, 3 runs (104 atoms): 1,032 to 3,889 s each on 16 vCPUs (AMD EPYC).", "r²SCAN+rVV10 force constants in VASP, 2 runs (104 atoms): 482 to 680 s each on 16 vCPUs (AMD EPYC).", "r²SCAN+rVV10 elastic constants in VASP, 5 runs (104 to 109 atoms): 468 to 1,003 s each on 16 vCPUs (AMD EPYC).", "HSE06 levels in VASP, 4 runs (104 to 109 atoms): 67 to 187 s each on 16 vCPUs (AMD EPYC).", "r²SCAN optical spectrum in VASP, 4 runs (104 to 109 atoms): 290 to 433 s each on 16 vCPUs (AMD EPYC).", "r²SCAN+rVV10 force constants in VASP, with no result: 466 s on 16 vCPUs (AMD EPYC).", "a step, with no result: 7,709 s on 16 vCPUs (AMD EPYC).", "r²SCAN response to a field in VASP, with no result: 45 s on 16 vCPUs (AMD EPYC)."]}